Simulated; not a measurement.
{"formula": "Na8ZrP4", "space_group": "Fd-3m", "property": "spin–orbit splittings at the band edges", "method": {"name": "r²SCAN with spin–orbit coupling", "program": "dft", "known_error": "In our tests on 11 semiconductors with no atom heavier than tellurium, r²SCAN's split-off energies were typically 5% under the measured ones (in Carrier and Wei, arXiv:cond-mat/0403409), while its gaps are usually too narrow, and its spin splittings have had only one test against measurement (Sakano et al., arXiv:1205.3005)."}, "notes": ["The bands, and so the gap, were made self-consistent with spin–orbit coupling, with no atom moved.", "The crystal has an inversion, which with time reversal keeps every level twofold, so no band's spins are split.", "The remaining notes are on the crystal's structure and ground state.", "The gap in r²SCAN is typically 20 to 30% too narrow, by our tests."], "structure": {"origin_choice": 2, "cell": {"a": 13.604}, "sites": [["Na", "16c", 0, 0, 0], ["Na", "48f", 0.4058, 0.125, 0.125], ["Zr", "8a", 0.125, 0.125, 0.125], ["P", "32e", 0.2323, 0.2323, 0.2323]], "relaxed_in": "r²SCAN", "starting_structure": "a guess, made by putting other elements into another crystal's structure, and relaxing or resizing it with learned potentials"}, "values": {"r²SCAN_gap_without_the_coupling_eV": 1.97, "r²SCAN_gap_with_the_coupling_eV": 1.96, "valence_top_at": "Γ", "conduction_bottom_at": "Γ", "valence_split_off_energy_eV": 0.023, "valence_spin_splitting_meV": 0, "valence_spin_splitting_coefficient_α_eV_Å": 0, "conduction_spin_splitting_meV": 0, "conduction_spin_splitting_coefficient_α_eV_Å": 0}, "ground_state": {"method": "r²SCAN", "program": "dft", "energy_above_hull_meV_per_atom": 0, "magnetic_order": "none"}, "notes_on_the_results": {"notes": ["Without the coupling, the valence edge at Γ is a threefold level. With it, the edge there is fourfold, counting spins, and a twofold level lies 23 meV lower, which is the split-off energy.", "Without the coupling, the conduction edge isn't a threefold level that lies clear of the other bands, so it gets no split-off energy."]}, "run_times": {"this_property": ["r²SCAN+SOC single point with band energies (26 atoms, 16 k-points, with a search for the band edges over many further k-points): 24 s on 16 vCPUs (Intel Xeon)."]}}